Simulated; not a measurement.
{"formula": "Ba3PtN", "space_group": "P2_1/m", "property": "orbital make-up of the electronic states", "method": {"name": "r²SCAN+rVV10, with Löwdin's projections of the states", "program": "our DFT code", "known_error": "In our tests on 61 crystals, our DFT code and VASP agreed within 0.05 eV on a centre and 1 point on a share nine times in ten, but another choice of orbitals often changes a share by 10 to 60% of itself, and typically moves a centre by 0.1 eV, or by 0.3 for an early metal's d and 0.7 for a metal's p."}, "notes": ["Our DFT code projects the states on free atoms' orbitals, made orthogonal by Löwdin's method, and our own script averages over energy, so counts and shares are approximate.", "The values leave out spin–orbit coupling."], "caution": "Some of these results are doubtful; see the notes after them.", "values": {"filled_shells": null, "shares_at_the_fermi_level_percent": null}, "structure": {"cell": {"a": 7.471, "b": 4.589, "c": 11.131, "beta": 104.81}, "sites": [["Ba", "2e", 0.1544, 0.25, 0.1013], ["Ba", "2e", 0.2739, 0.25, 0.7672], ["Ba", "2e", 0.7363, 0.25, 0.6132], ["Pt", "2e", 0.5104, 0.25, 0.3261], ["N", "2e", 0.9828, 0.25, 0.8362]], "relaxed_in": "r²SCAN+rVV10", "starting_structure": "a calculated one from the Alexandria database"}, "ground_state": {"method": "r²SCAN+rVV10", "program": "our DFT code", "energy_above_hull_meV_per_atom": 122, "magnetic_order": "ferromagnetic", "kind_of_order_is_decided_in_this_method": false}, "notes_on_the_results": {"notes": ["A run for this analysis departs from the ground state's: a moment differs by 0.19 μB. So one of the two isn't converged, or they are in different states. For that reason its figures, which follow, don't count as the crystal's values. Filled states per atom, of the shells that this analysis covers, with their centre, and in brackets their mean energies around the 10% and the 90% mark: Ba 5p, 6.0 electrons at −13.51 eV (−14.21 to −12.35); Pt 5d, 9.6 electrons at −2.65 eV (−2.92 to −2.45); N 2p, 4.6 electrons at −1.37 eV (−2.02 to −0.98). Energies are from the Fermi level, and states are counted down to −12 eV, or −17 for Ba 5p. A shell may have gaps between its marks, and a little weight in a distant band can pull either one far out.", "A run for this analysis departs from the ground state's: a moment differs by 0.19 μB. So one of the two isn't converged, or they are in different states. For that reason its figures, which follow, don't count as the crystal's values. States at the Fermi level, per eV and per atom of each element: Ba 5d 0.315, Pt 5d 0.042 and N 2p 0.146. So the states there are 51% Ba 5d, 2% Pt 5d, 8% N 2p and 39% in other orbitals. The d shell of Ba is wide enough to take in part of its neighbours' states, so its share can be too high. All the states, of both spins, per eV and atom: 0.371 at the Fermi level. Below it they average 0.312 over 0.3 eV and 0.628 over 1.5 eV, and above it 0.516 and 0.603. Within 1.5 eV of the Fermi level, and averaged over about 0.1 eV, that density is highest (1.49) at the lower end of that range. It is lowest (0.083) at −0.70 eV.", "The remaining notes are on the crystal's structure and ground state.", "The magnetic order is undecided, since a rougher run with opposed spins, which are slight within the atomic spheres, ended near or below parallel spins and wasn't followed up. DFT often gives a metal weak moments that the real one lacks, so this one's may not be real."]}, "run_times": {"this_property": ["Our DFT code, r²SCAN+rVV10 single point with density of states, 8 runs (10 atoms, 756-point k-mesh for the density of states, spin-polarised): from 90 s (160 k-points) to 5.4 min (480 k-points) on 16 vCPUs, summing to 34 min.", "Of these, the runs added for the analysis of the shells (methods run: r²SCAN+rVV10) used 4.8 vCPU-hours.", "Of these, the runs added for the analysis of the Fermi level (methods run: r²SCAN+rVV10) used 4.3 vCPU-hours.", "A calculation may also rest on runs that weren't added for it."]}}